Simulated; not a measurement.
{"formula": "YCr4Al8", "space_group": "I4/mmm", "property": "magnetic moments under pressure", "method": {"name": "r²SCAN, from cells of slightly less and more volume with the shape and atoms relaxed, at 0 K", "program": "dft", "known_error": "In our tests of r²SCAN on three strongly magnetic metals, the net moment's fall with pressure was within 12% of the measured one in two of them, but three times too small in YFe₂, and in 29 crystals whose d ln m/d ln V was 1 or more, another meta-GGA found no magnetic order in half, and typically differed by a factor of two in the rest."}, "notes": ["The remaining notes are on the crystal's structure and ground state.", "r²SCAN can give a metal moments that are too large, or that the real one lacks, and can choose the wrong order."], "structure": {"cell": {"a": 9.014, "c": 5.191}, "sites": [["Y", "2a", 0, 0, 0], ["Cr", "8f", 0.25, 0.25, 0.25], ["Al", "8i", 0.3487, 0, 0], ["Al", "8j", 0.2742, 0.5, 0]], "relaxed_in": "r²SCAN", "starting_structure": "a calculated one from the Materials Project"}, "values": {"log_moment_slope_with_log_volume": 0.99, "hydrostatic_bulk_modulus_GPa": 96.8}, "ground_state": {"method": "r²SCAN", "program": "dft", "energy_above_hull_meV_per_atom": 0, "magnetic_order": "antiferromagnetic"}, "notes_on_the_results": {"notes": ["With 2% less and more volume (steps of 0.02 in ln V), and the shape and atoms relaxed, in the same magnetic order, the pressure changes by +2.01 and −1.86 GPa, which is a bulk modulus of 96.8 GPa. Each 1% of volume changes a by 0.31% and c by 0.38%.", "The integral of the spin density's size, which is 1.15 μB per atom, changes by −2.02% when squeezed and by +1.93% when stretched, so d ln m/d ln V is 0.99."]}, "run_times": {"this_property": ["r²SCAN relaxation in a fixed cell, 5 runs (26 atoms, 250 k-points, spin-polarised): from 26 s (1 step) to 48 s (3 steps) on 16 vCPUs (AMD EPYC), summing to 3.2 min."]}}